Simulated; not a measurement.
{"formula": "LaNiO3", "space_group": "R-3c", "property": "orbital make-up of the electronic states", "method": {"name": "r²SCAN+U (U = 2.4 eV on Ni), with Löwdin's projections of the states", "program": "our DFT code", "known_error": "In our tests on eleven compounds of Cr to Ni, VASP's U, which acts on other orbitals than our DFT code's, gave the d states 1 to 9 points more of the valence edge, in one made the lowest empty state another band's, and moved the d states' centre up by up to 0.4 eV and the anion's p down by up to 0.6 in the five where those were compared, while another choice of orbitals often changes a share by 10 to 60% of itself."}, "notes": ["Our DFT code projects the states on free atoms' orbitals, made orthogonal by Löwdin's method, and our own script averages over energy, so counts and shares are approximate.", "A shell's centre is the mean energy of the middle 80% of its filled states, over all its element's atoms, and its marks are the means around their 10% and 90% points. Its count includes its share of the bonds, so a formally empty shell has one too.", "What a shell has below the lowest energy that is counted, as in the 2s bands of N, O and F, is left out, so its count can be short.", "Energies are from the Fermi level, and states are counted down to −12 eV. A shell may have gaps between its marks, so its centre is a mean and needn't be a level. Weight in a distant band can pull a mark far out, and the centre too.", "The U lowers the filled states of the shell that it acts on and raises the empty ones, so these figures depend on its size.", "Densities of states are of both spins, and are converged to about 5%, except beside narrow peaks and in dips. Those at the Fermi level are averaged over about 0.1 eV, so beside a steep edge they take in its tail.", "The rest of the states lies in shells that aren't named, such as most elements' outer s, or in no orbital, as between the atoms. Most metals' empty p shells aren't projected on, so their neighbours' counts and shares take in part of that weight.", "The d shell of La is wide enough to take in part of the neighbours' states, so its weight in the filled states and at the Fermi level can be too high.", "The f shell of La is empty in the free atom, so its count is mixed in from other states, and its weight in the filled states and at the Fermi level depends much on the projection.", "The remaining notes are on the crystal's structure and ground state.", "r²SCAN+U can choose the wrong magnetic order, or give one to a crystal that really has none."], "caution": "The crystal's structure or ground state is in some doubt; see the notes after the results.", "values": {"filled_shells": {"La 5d": {"electrons_per_atom": 1.1, "centre_eV": -3.2, "lower_mark_eV": -5.5, "upper_mark_eV": -1.4}, "La 4f": {"electrons_per_atom": 0.2, "centre_eV": -2.33, "lower_mark_eV": -4.9, "upper_mark_eV": -1.2}, "Ni 3d": {"electrons_per_atom": 8.0, "centre_eV": -3.81, "lower_mark_eV": -5.8, "upper_mark_eV": -1.4}, "O 2p": {"electrons_per_atom": 4.9, "centre_eV": -2.88, "lower_mark_eV": -5.6, "upper_mark_eV": -1.1}}, "states_at_the_fermi_level_per_eV_per_atom": 0.13, "mean_states_per_eV_per_atom_in_ranges_from_the_fermi_level": {"−1.5 to 0 eV": 0.62, "−0.3 to 0 eV": 0.12, "0 to 0.3 eV": 0.12, "0 to 1.5 eV": 0.11}, "shares_at_the_fermi_level_percent": {"O 2p": 67, "Ni 3d": 27, "La 5d": 1, "La 4f": 1, "the rest": 5}, "states_at_the_fermi_level_per_eV_per_atom_of_its_element": {"La 5d": 0.007, "La 4f": 0.004, "Ni 3d": 0.18, "O 2p": 0.15}}, "structure": {"cell": {"a": 5.482, "c": 13.121}, "sites": [["La", "6a", 0, 0, 0.25], ["Ni", "6b", 0, 0, 0], ["O", "18e", 0.4462, 0, 0.25]], "relaxed_in": "r²SCAN+U (U = 2.4 eV on Ni)", "starting_structure": "a calculated one from the Materials Project"}, "ground_state": {"method": "r²SCAN+U", "program": "our DFT code", "energy_above_hull_meV_per_atom": 0, "magnetic_order": "ferromagnetic"}, "notes_on_the_results": {"notes": ["Within 1.5 eV of the Fermi level the density of states, per eV and atom and averaged over about 0.1 eV, is highest (1.73) at the lower end of that range. Within 1.5 eV of the Fermi level it is lowest (0.095) at +0.75 eV.", "The remaining notes are on the crystal's structure and ground state.", "The crystal's relaxation began in space group P-1 with 10 atoms in the primitive cell, and ended within 0.03 Å of the higher symmetry of space group R-3c.", "The electrons with a U may settle in several states, and this is the lowest that a search found in this cell.", "The crystal comes out as a metal with its U, which suits insulators: a U favours moments, and an order of charges or orbitals that would open a gap can be missed."]}, "run_times": {"this_property": ["Our DFT code, r²SCAN+U single point with density of states (10 atoms, 8×8×8 k-mesh, 15×15×15 k-mesh for the density of states, spin-polarised): 3.0 min on 16 vCPUs (AMD EPYC)."]}}